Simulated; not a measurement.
{"formula": "Li2TlBr3", "space_group": "P-4m2", "property": "spin–orbit splittings at the band edges", "method": {"name": "r²SCAN with spin–orbit coupling", "program": "dft", "known_error": "In our tests on 11 semiconductors with no atom heavier than tellurium, r²SCAN's split-off energies were typically 5% under the measured ones (in Carrier and Wei, arXiv:cond-mat/0403409), while its gaps are usually too narrow, and its spin splittings have had only one test against measurement (Sakano et al., arXiv:1205.3005)."}, "notes": ["The bands, and so the gap, were made self-consistent with spin–orbit coupling, with no atom moved.", "The ground state's gap with the coupling is from another run, whose band edges were sought in another way.", "Coordinates of k are in the reciprocal axes of the conventional cell.", "The remaining notes are on the crystal's structure and ground state.", "Without spin–orbit coupling, the gap in r²SCAN+rVV10 of a halide of Tl or Pb is typically about 10% too narrow.", "With spin–orbit coupling a gap in r²SCAN+rVV10 is usually too narrow, so it needn't be nearer the real one than the gap without."], "structure": {"cell": {"a": 4.006, "c": 9.94}, "sites": [["Li", "2g", 0, 0.5, 0.3503], ["Tl", "1a", 0, 0, 0], ["Br", "1d", 0, 0, 0.5], ["Br", "2f", 0.5, 0.5, 0.1949]], "relaxed_in": "r²SCAN+rVV10", "starting_structure": "a calculated one, made by putting other elements into a structure from the Materials Project or the Crystallography Open Database and relaxing it with the learned potential PET-OMat"}, "values": {"r²SCAN_gap_without_the_coupling_eV": 3.81, "r²SCAN_gap_with_the_coupling_eV": 3.31, "valence_top_at": "near k = (0.16, 0.16, 0.02)", "conduction_bottom_at": "near k = (0.49, 0.49, 0.48)", "valence_spin_splitting_meV": 64, "conduction_spin_splitting_meV": 7, "conduction_spin_splitting_coefficient_α_eV_Å": 0.16}, "ground_state": {"method": "r²SCAN+rVV10", "program": "dft", "energy_above_hull_meV_per_atom": 24, "magnetic_order": "none"}, "notes_on_the_results": {"notes": ["Without the coupling, neither edge is a threefold level that lies clear of the other bands, so no split-off energy is given.", "Spins at the valence edge: the band's two branches lie 64 meV apart. The edge is a valley away from the k-points at which time reversal makes them meet, so it has no linear coefficient. Of such points the band comes nearest to the edge at Z, 222 meV lower, near which its branches part by 2αk, with α of 0.33 eV Å across [0 0 1] and next to nothing along it.", "Spins at the conduction edge: the band's two branches lie 7.3 meV apart. The edge lies 0.027 Å⁻¹ from A, where time reversal makes them meet, and under 1 meV lower than the band there. Near A they part by 2αk, with a linear coefficient α of 0.16 eV Å across [0 0 1] and next to nothing along it. The spins turn the opposite way to k as k goes round the point, in Dresselhaus's pattern. Their component along any one axis makes up at most 50% of their squared length, with each direction of k weighted by its splitting squared. Rashba's pattern makes up 0% of the spins' squared length, with the same weights."]}, "run_times": {"this_property": ["r²SCAN single point, 2 runs (6 atoms): 7 s (256 k-points) and 8 s (64 k-points) on 4 vCPUs (Intel Xeon).", "r²SCAN single point with band energies, 3 runs (6 atoms, 64 k-points): from 5 s (bands at 15 k-points) to 18 s (bands at 56 k-points) on 4 vCPUs (Intel Xeon), summing to 30 s.", "r²SCAN+SOC single point with band energies (6 atoms, 64 k-points, with a search for the band edges over many further k-points): 11 s on 16 vCPUs (Intel Xeon).", "Together these used 5.9 vCPU-minutes."]}}